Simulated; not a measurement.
{"formula": "La3Pd2Ag3", "space_group": "Cmcm", "property": "electric field gradients and quadrupole couplings", "method": {"name": "r²SCAN", "program": "our DFT code", "known_error": "In our tests on 74 crystals, 83 quadrupole couplings of various elements lay typically 10% from the measured ones, and within 25% four times in five, though small ones can be far off."}, "notes": ["The gradients are for atoms at rest. Vzz is the tensor's principal value of largest size. A coupling is the size of eQVzz/h, for the isotope's tabulated quadrupole moment Q (Stone, IAEA, INDC(NDS)-0833, 2021). A site's number counts its element's sites in the structure's order.", "The gradient at Pd is what is left of large parts that cancel. In our repeats of gradients over 0.3 × 10²¹ V/m² that passed our other checks, our DFT code's and VASP's sizes differed by over a quarter at 3 of 36 sites of Pd and 12 of 55 of Pt."], "caution": "Some of these results are doubtful; see the notes after them.", "structure": {"cell": {"a": 4.179, "b": 10.548, "c": 17.684}, "sites": [["La", "4c", 0, 0.1681, 0.25], ["La", "8f", 0, 0.4344, 0.1031], ["Pd", "8f", 0, 0.2762, 0.6225], ["Ag", "4c", 0, 0.8843, 0.25], ["Ag", "8f", 0, 0.1451, 0.0269]], "relaxed_in": "r²SCAN", "starting_structure": "a calculated one from the Alexandria database"}, "values": {"sites": {"La1": {"Vzz_1e21_V_per_m2": 3.99, "asymmetry": 0.8, "Vzz_axis": "along b (towards a neighbouring Ag)", "isotope": "139La", "quadrupole_coupling_size_MHz": 19.9, "highest_NQR_line_MHz": 3.97}, "La2": {"Vzz_1e21_V_per_m2": 4.68, "asymmetry": 0.18, "Vzz_axis": "along c", "isotope": "139La", "quadrupole_coupling_size_MHz": 23.3, "highest_NQR_line_MHz": 4.98}, "Pd": {"Vzz_1e21_V_per_m2": -11.1, "asymmetry": 0.88, "isotope": "105Pd", "quadrupole_coupling_size_MHz": 177, "highest_NQR_line_MHz": 47.8}, "Ag1": {"Vzz_1e21_V_per_m2": -11.2, "asymmetry": 0.32}, "Ag2": {"Vzz_1e21_V_per_m2": -0.51, "asymmetry": 0.91}}}, "ground_state": {"method": "r²SCAN", "program": "our DFT code", "energy_above_hull_meV_per_atom": 31, "magnetic_order": "none"}, "notes_on_the_results": {"notes": ["At Pd, Ag1 and Ag2, a coarser mesh of k-points may change the gradient by up to a quarter, or by 0.04 × 10²¹ V/m² where it is small.", "Where the asymmetry is near 1, Vzz's sign and axis say little."]}, "run_times": {"this_property": ["Our DFT code, r²SCAN single point with electric field gradients, 2 runs (16 atoms): 19 s (288 k-points) and 41 s (576 k-points) on 16 vCPUs (Intel Xeon)."]}}